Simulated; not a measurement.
{"formula": "CePr3Pm2N6", "space_group": "C2/m", "property": "Bader charges", "method": {"name": "r²SCAN, with Bader's analysis of the density", "program": "our DFT code", "known_error": "In our tests on ten compounds of lanthanides with 4f in the core, our DFT code's charge on the lanthanide was 0.03 to 0.08 e higher than VASP's, and no other element's differed by more."}, "notes": ["A Bader charge is not an oxidation state: in a salt it's usually smaller, and in an alloy it also counts how the atoms share the space.", "Our own script averages the atoms' charges, and gives any maximum of the density on a bond between two like atoms of a non-metal or metalloid to those atoms.", "Electrons between the atoms, as in an electride, count as an atom's unless the density has a maximum there.", "The remaining notes are on the crystal's structure and ground state.", "Pr and Pm are calculated as trivalent, with their 4f electrons held in the core, so those moments and levels are left out. Their PAW files are pslibrary's, regenerated with an added f projector that was set by agreement with VASP.", "r²SCAN leaves the 4f electron of trivalent Ce at the Fermi level, which can make an insulator a metal. A partly filled 4f shell has several states in r²SCAN, and a calculation can end in one that is up to 0.1 eV per atom above the lowest."], "values": {"mean_charges_e": {"Ce": 1.92, "Pr": 1.78, "Pm": 1.81, "N": -1.81}, "mean_basin_volumes_Å3": {"Ce": 17.3, "Pr": 18.5, "Pm": 17.2, "N": 16.0}}, "structure": {"cell": {"a": 6.289, "b": 10.892, "c": 6.299, "beta": 109.43}, "sites": [["Ce", "2a", 0, 0, 0], ["Pr", "2d", 0, 0.5, 0.5], ["Pr", "4h", 0, 0.1665, 0.5], ["Pm", "4g", 0, 0.3334, 0], ["N", "4i", 0.2435, 0, 0.7607], ["N", "8j", 0.2411, 0.1615, 0.239]], "relaxed_in": "r²SCAN", "starting_structure": "a calculated one from the Alexandria database"}, "ground_state": {"method": "r²SCAN", "program": "our DFT code", "energy_above_hull_meV_per_atom": 0, "magnetic_order_without_the_4f_moments_of_Pr_and_Pm": "none"}, "notes_on_the_results": {"notes": ["The remaining notes are on the crystal's structure and ground state.", "The ground state's Fermi level lies about 0.9 eV above a gap of about 0.3 eV, with 1 electron between them for every 12 atoms."]}, "run_times": {"this_property": ["Our DFT code, r²SCAN single point with Bader charges (12 atoms, 8×8×8 k-mesh): 32 s on 16 vCPUs (Intel Xeon)."]}}